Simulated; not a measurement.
{"formula": "YCrB4", "space_group": "Pbam", "property": "magnetic ground state among collinear orders", "method": {"name": "r²SCAN", "program": "dft", "known_error": "On metals of V to Ni other than oxides and halides in our tests, it told rightly whether a magnet has a net moment or is an antiferromagnet in 82 of 96, made strong magnets' net moments 14% too large on average, and gave moments to 13 of 22 that have no magnetic order."}, "notes": ["The moments are spins alone, and a site's is that within a sphere whose radius is about 0.4 of its atom's shortest bond.", "A label such as B4 counts that element's sites, in the structure's order.", "r²SCAN can give a metal moments that are too large, or that the real one lacks, and can choose the wrong order."], "caution": "Some of these results are doubtful; see the notes after them.", "structure": {"cell": {"a": 5.942, "b": 11.489, "c": 3.458}, "sites": [["Y", "4g", 0.1239, 0.1512, 0], ["Cr", "4g", 0.1262, 0.4173, 0], ["B", "4h", 0.0251, 0.691, 0.5], ["B", "4h", 0.113, 0.5465, 0.5], ["B", "4h", 0.1377, 0.9678, 0.5], ["B", "4h", 0.2179, 0.8155, 0.5]], "relaxed_in": "r²SCAN", "starting_structure": "a measured one from the Crystallography Open Database"}, "values": {"magnetic_order": "antiferromagnetic", "kind_of_order_is_decided_in_this_method": true, "net_moment_μB_per_formula_unit": 0.0, "site_moments_μB": {"Cr": [1.66, -1.66], "B4": [0.03, -0.03]}, "list_of_orders": [{"order": "the ground state's order (spins opposed in all of the Cr–Cr pairs at 2.38 Å, none at 3.44 Å, all at 4.83 Å and all at 4.88 Å)", "energy_meV_per_magnetic_atom": -215}, {"order": "spins opposed in all of the Cr–Cr pairs at 2.38 Å, none at 3.44 Å, all at 4.83 Å and none at 4.88 Å", "energy_meV_per_magnetic_atom": -163}, {"order": "spins opposed in all of the Cr–Cr pairs at 2.38 Å, none at 3.44 Å, none at 4.83 Å and half at 4.88 Å", "energy_meV_per_magnetic_atom": -159}, {"order": "spins opposed in half of the Cr–Cr pairs at 2.38 Å, none at 3.44 Å, half at 4.83 Å and half at 4.88 Å (0.4 to 1.5 μB on Cr)", "energy_meV_per_magnetic_atom": -100}, {"order": "parallel spins (0.7 μB on Cr)", "energy_meV_per_magnetic_atom": 0}]}, "ground_state": {"method": "r²SCAN", "program": "dft", "energy_above_hull_meV_per_atom": 0}, "notes_on_the_results": {"notes": ["By their coarse meshes of k-points, the list's energies can be several meV off.", "Spins are opposed in all of the Cr–Cr pairs at 2.42 Å and in none at 3.46 Å. The spins form alternating (010) layers, 1.9 to 3.8 Å apart.", "This is the lowest state found from 20 collinear starts. The list's distances and energies, per Cr, are from rougher runs with fewer k-points, on the structure relaxed from parallel spins. With the two compared states relaxed and with the full k-points, this state lies 224 meV per Cr below parallel spins. The list leaves out further states, from −59 up."]}}